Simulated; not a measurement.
{"formula": "FePd2Pt", "space_group": "P4/mmm", "property": "plasma frequency and Fermi velocity", "method": {"name": "r²SCAN", "program": "The DFT code and BoltzTraP2 26.3.1", "known_error": "In our tests on 28 metals, its plasma frequencies missed the measured ones by 13% in the median and were mostly too high, most of all in the magnets Fe and FeSn, at 1.7 and 2.6 times the measured."}, "notes": ["BoltzTraP2 interpolated the bands from 320 irreducible k-points. The sums over the Fermi surface are at 300 K, without spin–orbit coupling. The plasma frequency is Drude's, unscreened. All electrons are taken to have one mean free path λ, which isn't calculated. Correlations that make electrons heavier are left out.", "These are the figures of the magnetic order that is given, and can change much with that order.", "The remaining notes are on the crystal's structure and ground state.", "r²SCAN puts the magnetic metals Cr, Fe and Co too low in energy beside many of their compounds, so one that has been made can seem unstable, most of all where that element is among its competing phases.", "r²SCAN can give a metal moments that are too large, or that the real one lacks, and can choose the wrong order."], "structure": {"cell": {"a": 3.849, "c": 3.91}, "sites": [["Fe", "1a", 0, 0, 0], ["Pd", "2e", 0, 0.5, 0.5], ["Pt", "1c", 0.5, 0.5, 0]], "relaxed_in": "r²SCAN", "starting_structure": "a calculated one from the Alexandria database"}, "values": {"plasma_frequency_eV": 5.66, "rms_fermi_velocity_1e5_m_per_s": 5.3, "resistivity_times_mean_free_path_1e-16_ohm_m2": 10.5, "lowest_plasma_frequency_eV": 5.54, "highest_plasma_frequency_eV": 5.9, "resistivity_times_mean_free_path_along_best_axis_1e-16_ohm_m2": 10.1, "resistivity_times_mean_free_path_along_worst_axis_1e-16_ohm_m2": 10.7, "spin_polarisation_of_current_percent": 54}, "ground_state": {"method": "r²SCAN", "program": "dft", "energy_above_hull_meV_per_atom": 3, "magnetic_order": "ferromagnetic"}, "notes_on_the_results": {"notes": ["The plasma frequency is 5.54 eV in the ab plane and 5.90 along c, with a root mean square of 5.66.", "The resistivity times λ is 10.7 × 10⁻¹⁶ Ω m² in the ab plane and 10.1 along c, with a harmonic mean of 10.5.", "The mean plasma frequency is 4.97 eV for the majority spin and 2.71 eV for the minority spin, which add in squares. In these sums the two spins have 0.19 and 0.44 states per eV and atom, with root-mean-square velocities of 8.49 and 3.03 × 10⁵ m/s. With one relaxation time, the current's spin polarisation is 54%, in favour of the majority spin."]}, "run_times": {"this_property": ["r²SCAN single point with band energies (4 atoms, 3,456 k-points, bands at 128 k-points, spin-polarised): 44 s on 4 vCPUs (AMD EPYC).", "r²SCAN single point with band energies, 2 runs (4 atoms, 3,456 k-points, bands at 320 k-points, spin-polarised): 15 s each on 16 vCPUs (AMD EPYC).", "BoltzTraP2, band interpolation and Boltzmann transport, 2 runs (4 atoms): 33 s (13 bands, 128 irreducible k-points) and 40 s (14 bands, 320 irreducible k-points) on 4 vCPUs (AMD EPYC).", "Together these used 16 vCPU-minutes."]}}